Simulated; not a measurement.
{"series": "As on Zn's site in different crystals", "what_changes": "the host, in order of its band gap", "about": "These values are gathered from the members' own records, and the series may have further members that aren't given here. A pair of members is compared in the methods that have both. The methods disagree on it if two put it in opposite orders, each by more than any stated margin, and it's otherwise too close to tell if one is within that margin. Signs are counted likewise. A percentage is null where the mean size is within the margin. Agreement between methods doesn't show that they're right.", "quantities": [{"quantity": "the donor level, at which it stops being positive, in eV below the conduction-band bottom", "methods_and_checks": ["Each member is one guest atom in a supercell at one k-point, corrected for the cell's size, and usually by a larger cell in r²SCAN, which in narrow gaps has four. With VASP its structures were searched for in PBEsol and relaxed in r²SCAN, with rVV10 where that is named. The hybrids HSE06 and DD-RSH-CAM, in our DFT code, start mainly from those and from each other's, and r²SCAN's levels are set against HSE06's band edges, so the three aren't independent. Spin–orbit coupling is left out. Where an element has several sites, members may be on different ones. A value that isn't settled is left out, and the members' own records have further doubts. On 104 measured levels r²SCAN was 14% of the gap off on average, which passed our mark. It missed on 3d metals on a site and in Ge. On 105 measured levels HSE06 was 13% of the gap off on average, which passed our mark. It missed on 3d metals on a site, on interstitials and in Ge. On 98 measured levels DD-RSH-CAM was 16% of the gap off on average, which passed our mark. It missed on 3d metals on a site, on interstitials, in Ge, on single acceptors, on interstitial hydrogen and on 3d metals. The tests of the method as it's run here weren't blind: the calculation, and our rules for which values count, were refined after results on those cases had been seen, though nothing was fitted to them. In earlier blind tests against measurement, all three passed our mark on hydrogen and missed it on single donors, and r²SCAN passed it on 3d metals and missed it on single acceptors. A level in the gap is never negative, so the tally of signs says nothing here."], "members": [{"member": "ZnO (P6_3mc)", "note": "None is counted, though there may be one, in r²SCAN. It isn't settled in HSE06 and DD-RSH-CAM."}, {"member": "ZnTe (F-43m)", "r²SCAN+rVV10": 1.09, "HSE06": 1.07, "DD-RSH-CAM": 1.39}, {"member": "ZnSe (F-43m)", "r²SCAN": 0.78, "HSE06": 0.74, "DD-RSH-CAM": 1.09}, {"member": "MgZn7Se8 (F-43m)", "r²SCAN": 0.75, "HSE06": 0.71, "DD-RSH-CAM": 1.08}, {"member": "Zn2SnO4 (P4_122)", "note": "None is counted, though there may be one, in r²SCAN. It isn't settled in HSE06 and DD-RSH-CAM."}, {"member": "MgZn3Se4 (P-43m)", "r²SCAN": 0.89, "HSE06": 0.86, "DD-RSH-CAM": 1.23}, {"member": "Zn4SeS3 (P-43m)", "r²SCAN": 1.19, "HSE06": 1.15, "DD-RSH-CAM": 1.44}, {"member": "MgZnSe2 (P-4m2)", "r²SCAN+rVV10": 1.1, "HSE06": 1.05, "DD-RSH-CAM": 1.45}, {"member": "MgZnO2 (Pmc2_1)", "note": "None is counted, though there may be one, in r²SCAN. It isn't settled in HSE06 and DD-RSH-CAM."}, {"member": "ZnS (F-43m)", "r²SCAN": 1.42, "HSE06": 1.38, "DD-RSH-CAM": 1.66}], "agreement": {"margin": 0.05, "all methods": {"on_each_member's_sign": {"agree": 7, "disagree": 0}, "on_each_pair's_order": {"agree": 17, "disagree": 0, "too_close_to_tell": 4}}, "DD-RSH-CAM against HSE06": {"on_each_member's_sign": {"agree": 7, "disagree": 0}, "on_each_pair's_order": {"agree": 17, "disagree": 0, "too_close_to_tell": 4}, "mean_difference": 0.34, "mean_absolute_difference_as_percent_of_the_mean_size": 34.2, "mean_absolute_difference_in_changes_between_members_as_percent_of_their_mean_size": 18.8}, "r²SCAN against HSE06": {"on_each_member's_sign": {"agree": 5, "disagree": 0}, "on_each_pair's_order": {"agree": 9, "disagree": 0, "too_close_to_tell": 1}, "mean_difference": 0.038, "mean_absolute_difference_as_percent_of_the_mean_size": 3.9, "mean_absolute_difference_in_changes_between_members_as_percent_of_their_mean_size": 1.1}, "r²SCAN+rVV10 against HSE06": {"on_each_member's_sign": {"agree": 2, "disagree": 0}, "on_each_pair's_order": {"agree": 0, "disagree": 0, "too_close_to_tell": 1}, "mean_difference": 0.035, "mean_absolute_difference_as_percent_of_the_mean_size": 3.3, "mean_absolute_difference_in_changes_between_members_as_percent_of_their_mean_size": null}}}, {"quantity": "the acceptor level, at which it turns negative, in eV above the valence-band top", "methods_and_checks": ["Each member is one guest atom in a supercell at one k-point, corrected for the cell's size, and usually by a larger cell in r²SCAN, which in narrow gaps has four. With VASP its structures were searched for in PBEsol and relaxed in r²SCAN, with rVV10 where that is named. The hybrids HSE06 and DD-RSH-CAM, in our DFT code, start mainly from those and from each other's, and r²SCAN's levels are set against HSE06's band edges, so the three aren't independent. Spin–orbit coupling is left out. Where an element has several sites, members may be on different ones. A value that isn't settled is left out, and the members' own records have further doubts. On 104 measured levels r²SCAN was 14% of the gap off on average, which passed our mark. It missed on 3d metals on a site and in Ge. On 105 measured levels HSE06 was 13% of the gap off on average, which passed our mark. It missed on 3d metals on a site, on interstitials and in Ge. On 98 measured levels DD-RSH-CAM was 16% of the gap off on average, which passed our mark. It missed on 3d metals on a site, on interstitials, in Ge, on single acceptors, on interstitial hydrogen and on 3d metals. The tests of the method as it's run here weren't blind: the calculation, and our rules for which values count, were refined after results on those cases had been seen, though nothing was fitted to them. In earlier blind tests against measurement, all three passed our mark on hydrogen and missed it on single donors, and r²SCAN passed it on 3d metals and missed it on single acceptors. A level in the gap is never negative, so the tally of signs says nothing here."], "members": [{"member": "ZnO (P6_3mc)", "note": "None is counted, though there may be one, in r²SCAN. It isn't settled in HSE06 and DD-RSH-CAM."}, {"member": "ZnTe (F-43m)", "r²SCAN+rVV10": 1.43, "HSE06": 1.48, "DD-RSH-CAM": 1.72}, {"member": "ZnSe (F-43m)", "r²SCAN": 2.15, "HSE06": 2.17, "DD-RSH-CAM": 2.55}, {"member": "MgZn7Se8 (F-43m)", "r²SCAN": 2.14, "HSE06": 2.19, "DD-RSH-CAM": 2.62}, {"member": "Zn2SnO4 (P4_122)", "note": "None is counted, though there may be one, in r²SCAN. It isn't settled in HSE06 and DD-RSH-CAM."}, {"member": "MgZn3Se4 (P-43m)", "r²SCAN": 2.28, "HSE06": 2.3, "DD-RSH-CAM": 2.75}, {"member": "Zn4SeS3 (P-43m)", "r²SCAN": 2.46, "HSE06": 2.46, "DD-RSH-CAM": 2.88}, {"member": "MgZnSe2 (P-4m2)", "r²SCAN+rVV10": 2.37, "HSE06": 2.35, "DD-RSH-CAM": 2.8}, {"member": "MgZnO2 (Pmc2_1)", "note": "None is counted, though there may be one, in r²SCAN. It isn't settled in HSE06 and DD-RSH-CAM."}, {"member": "ZnS (F-43m)", "r²SCAN": 2.71, "HSE06": 2.7, "DD-RSH-CAM": 3.15}], "agreement": {"margin": 0.05, "all methods": {"on_each_member's_sign": {"agree": 7, "disagree": 0}, "on_each_pair's_order": {"agree": 19, "disagree": 0, "too_close_to_tell": 2}}, "DD-RSH-CAM against HSE06": {"on_each_member's_sign": {"agree": 7, "disagree": 0}, "on_each_pair's_order": {"agree": 19, "disagree": 0, "too_close_to_tell": 2}, "mean_difference": 0.403, "mean_absolute_difference_as_percent_of_the_mean_size": 18.0, "mean_absolute_difference_in_changes_between_members_as_percent_of_their_mean_size": 18.2}, "r²SCAN against HSE06": {"on_each_member's_sign": {"agree": 5, "disagree": 0}, "on_each_pair's_order": {"agree": 9, "disagree": 0, "too_close_to_tell": 1}, "mean_difference": -0.016, "mean_absolute_difference_as_percent_of_the_mean_size": 0.8, "mean_absolute_difference_in_changes_between_members_as_percent_of_their_mean_size": 10.5}, "r²SCAN+rVV10 against HSE06": {"on_each_member's_sign": {"agree": 2, "disagree": 0}, "on_each_pair's_order": {"agree": 1, "disagree": 0}, "mean_difference": -0.015, "mean_absolute_difference_as_percent_of_the_mean_size": 1.8, "mean_absolute_difference_in_changes_between_members_as_percent_of_their_mean_size": 8.0}}}, {"quantity": "formation energy from the elements at 0 K, with the Fermi level in mid-gap, in eV", "methods_and_checks": ["The guest comes from its element at 0 K, and any atom that it replaces returns to its own, so no compound limits their chemical potentials. The Fermi level is in the middle of HSE06's gap, and each method has its own lowest charge there. The elements have r²SCAN's structures and magnetic orders in each method, but for weak moments and moves worth under 0.05 eV, and any change that r²SCAN found in a larger supercell is added in each. Unless it's noted otherwise, the r²SCAN and rev-vdW-DF2 values are VASP's, shifted by our DFT code's difference from it on single points in r²SCAN. The HSE06 value comes from the same code and supercells as its levels, with no dispersion forces. The rev-vdW-DF2 value comes from single points in VASP on r²SCAN's structures and spins, at each charge within 0.5 eV of the lowest in r²SCAN. HSE06's and rev-vdW-DF2's formation energies haven't been checked against measurements."], "members": [{"member": "ZnO (P6_3mc)", "r²SCAN": 1.22, "rev-vdW-DF2": 1.14}, {"member": "ZnInGaO4 (R3m)", "r²SCAN": -0.4, "HSE06": -0.71, "rev-vdW-DF2": -0.4}, {"member": "ZnTe (F-43m)", "r²SCAN+rVV10": 2.79, "HSE06": 3.04, "rev-vdW-DF2": 2.43}, {"member": "ZnSe (F-43m)", "r²SCAN": 2.99, "HSE06": 3.13, "rev-vdW-DF2": 2.45}, {"member": "MgZn7Se8 (F-43m)", "r²SCAN": 2.9, "HSE06": 3.07, "rev-vdW-DF2": 2.4}, {"member": "Zn2SnO4 (P4_122)", "r²SCAN": 0.72, "rev-vdW-DF2": 0.49}, {"member": "MgZn3Se4 (P-43m)", "r²SCAN": 2.87, "HSE06": 3.03, "rev-vdW-DF2": 2.34}, {"member": "Zn4SeS3 (P-43m)", "r²SCAN": 3.35, "HSE06": 3.48, "rev-vdW-DF2": 2.8}, {"member": "MgZnSe2 (P-4m2)", "r²SCAN+rVV10": 2.81, "HSE06": 3.02, "rev-vdW-DF2": 2.35}, {"member": "MgZnO2 (Pmc2_1)", "r²SCAN": 2.23, "rev-vdW-DF2": 1.93}, {"member": "ZnS (F-43m)", "r²SCAN": 3.62, "HSE06": 3.74, "rev-vdW-DF2": 3.06}], "agreement": {"margin": 0.1, "all methods": {"on_each_member's_sign": {"agree": 11, "disagree": 0}, "on_each_pair's_order": {"agree": 39, "disagree": 0, "too_close_to_tell": 10}}, "r²SCAN against rev-vdW-DF2": {"on_each_member's_sign": {"agree": 9, "disagree": 0}, "on_each_pair's_order": {"agree": 34, "disagree": 0, "too_close_to_tell": 2}, "mean_difference": 0.366, "mean_absolute_difference_as_percent_of_the_mean_size": 19.3, "mean_absolute_difference_in_changes_between_members_as_percent_of_their_mean_size": 18.9}, "HSE06 against rev-vdW-DF2": {"on_each_member's_sign": {"agree": 8, "disagree": 0}, "on_each_pair's_order": {"agree": 18, "disagree": 0, "too_close_to_tell": 10}, "mean_difference": 0.546, "mean_absolute_difference_as_percent_of_the_mean_size": 27.4, "mean_absolute_difference_in_changes_between_members_as_percent_of_their_mean_size": 27.5}, "r²SCAN+rVV10 against rev-vdW-DF2": {"on_each_member's_sign": {"agree": 2, "disagree": 0}, "on_each_pair's_order": {"agree": 0, "disagree": 0, "too_close_to_tell": 1}, "mean_difference": 0.41, "mean_absolute_difference_as_percent_of_the_mean_size": 17.2, "mean_absolute_difference_in_changes_between_members_as_percent_of_their_mean_size": null}}}]}